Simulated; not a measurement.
{"series": "The residual resistivity of silicides with S on sites of Si, about 12 for each 100 of all the crystal's sites", "what_changes": "the host", "about": "These values are gathered from the members' own records, and the series may have further members that aren't given here. A pair of members is compared in the methods that have both. The methods disagree on it if two put it in opposite orders, each by more than any stated margin, and it's otherwise too close to tell if one is within that margin. Signs are counted likewise. A percentage is null where the mean size is within the margin. Agreement between methods doesn't show that they're right.", "quantities": [{"quantity": "the residual resistivity, in µΩ·cm", "methods_and_checks": ["The Kubo–Greenwood formula on plane-wave DFT in VASP, with our own extrapolation from an added scattering rate η to none, in three random supercells of about 200 sites, with their atoms at rest after relaxations by a learned potential and then PBEsol. The cells' scatter leaves a value unsure by several per cent or more, in all the methods alike, so close members' order is unsure. We didn't calculate whether a crystal would hold so much disorder. We compared about 680 of our results with about 3 defects for each 100 sites, in PBEsol, with the dilute limit by another method and program, which they needn't match exactly. In hosts with ample carriers, about 530 defects with no spin gave a median of 0.99 times that limit, with four fifths between 0.78 and 1.22 times, and all between 0.3 and 2.5. Another 70 weak scatterers, whose limit is under 5 µΩ·cm, gave 0.8 to 2.3 times, and 34 that were run with spin 0.2 to 1.9. In semimetals and other hosts with few carriers, 46 gave 0.1 to 3.3 times. That leaves out the cases that we call unresolved and ten whose guests lay in another place, and no larger amount was compared. The functionals share these errors, so their spread is no bound on them. This method narrowly passed its lab check on crystals. r²SCAN (or PBEsol, for three with moments) was off by a factor of 1.32 on average, where our limit for passing is 1.35, against the measured residual resistivities of 21 crystals with 2 to 26% of vacancies or solutes. It gave 0.6 to 1.3 times the measured value, but 3.5 times for one nitride whose perfect crystal is unstable. It put in the right order all ten pairs that differ only in amount, and whose measured values differ by over 20%. None had interstitials or exchanged atoms, and none was of NiAl, TiN, Ru, Mo, Rh or Ir."], "members": [{"member": "NiSi (MnP type), with 12.0 for each 100 of all its sites, which is 24% of its Si sites", "r²SCAN": 105.0, "PBEsol": 98.3, "LDA": 97.4}, {"member": "TiSi2 (C54), with 11.9 for each 100 of all its sites, which is 18% of its Si sites", "r²SCAN": 93.3, "PBEsol": 90.8, "LDA": 91.0}], "agreement": {"margin": 2.0, "all methods": {"on_each_member's_sign": {"agree": 2, "disagree": 0}, "on_each_pair's_order": {"agree": 1, "disagree": 0}}, "PBEsol against r²SCAN": {"on_each_member's_sign": {"agree": 2, "disagree": 0}, "on_each_pair's_order": {"agree": 1, "disagree": 0}, "mean_difference": -4.6, "mean_absolute_difference_as_percent_of_the_mean_size": 4.6, "mean_absolute_difference_in_changes_between_members_as_percent_of_their_mean_size": 35.9}, "LDA against r²SCAN": {"on_each_member's_sign": {"agree": 2, "disagree": 0}, "on_each_pair's_order": {"agree": 1, "disagree": 0}, "mean_difference": -4.95, "mean_absolute_difference_as_percent_of_the_mean_size": 5.0, "mean_absolute_difference_in_changes_between_members_as_percent_of_their_mean_size": 45.3}}}]}